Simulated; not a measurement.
{"formula": "Hf3Rh2Pd", "space_group": "P4/mmm", "property": "orbital make-up of the electronic states", "method": {"name": "r²SCAN, with Löwdin's projections of the states", "program": "our DFT code", "known_error": "In our tests on 61 crystals, our DFT code and VASP agreed within 0.05 eV on a centre and 1 point on a share nine times in ten, but another choice of orbitals often changes a share by 10 to 60% of itself, and typically moves a centre by 0.1 eV, or by 0.3 for an early metal's d and 0.7 for a metal's p."}, "notes": ["Our DFT code projects the states on free atoms' orbitals, made orthogonal by Löwdin's method, and our own script averages over energy, so counts and shares are approximate.", "A shell's centre is the mean energy of the middle 80% of its filled states, over all its element's atoms, and its marks are the means around their 10% and 90% points. Its count includes its share of the bonds, so a formally empty shell has one too.", "Energies are from the Fermi level, and states are counted down to −12 eV, or −17 for Hf 5d. A shell may have gaps between its marks, so its centre is a mean and needn't be a level. Weight in a distant band can pull a mark far out, and the centre too.", "Densities of states are of both spins, and are converged to about 5%, except beside narrow peaks and in dips. Those at the Fermi level are averaged over about 0.1 eV, so beside a steep edge they take in its tail.", "The rest of the states lies in shells that aren't named, such as most elements' outer s, or in no orbital, as between the atoms. Most metals' empty p shells aren't projected on, so their neighbours' counts and shares take in part of that weight.", "These states are calculated without spin–orbit coupling, which would split Hf 5d."], "structure": {"cell": {"a": 3.235, "c": 10.052}, "sites": [["Hf", "1a", 0, 0, 0], ["Hf", "2g", 0, 0, 0.3268], ["Rh", "2h", 0.5, 0.5, 0.1616], ["Pd", "1d", 0.5, 0.5, 0.5]], "relaxed_in": "r²SCAN", "starting_structure": "a calculated one from the Alexandria database"}, "values": {"filled_shells": {"Hf 5d": {"electrons_per_atom": 2.9, "centre_eV": -3.08, "lower_mark_eV": -5.2, "upper_mark_eV": -0.4}, "Rh 4d": {"electrons_per_atom": 8.3, "centre_eV": -3.41, "lower_mark_eV": -4.9, "upper_mark_eV": -1.7}, "Pd 4d": {"electrons_per_atom": 9.2, "centre_eV": -4.04, "lower_mark_eV": -5.2, "upper_mark_eV": -2.3}}, "states_at_the_fermi_level_per_eV_per_atom": 0.78, "mean_states_per_eV_per_atom_in_ranges_from_the_fermi_level": {"−1.5 to 0 eV": 0.52, "−0.3 to 0 eV": 0.82, "0 to 0.3 eV": 0.83, "0 to 1.5 eV": 1.04}, "shares_at_the_fermi_level_percent": {"Hf 5d": 52, "Rh 4d": 26, "Pd 4d": 6, "the rest": 16}, "states_at_the_fermi_level_per_eV_per_atom_of_its_element": {"Hf 5d": 0.81, "Rh 4d": 0.62, "Pd 4d": 0.28}}, "ground_state": {"method": "r²SCAN", "program": "our DFT code", "energy_above_hull_meV_per_atom": 73, "magnetic_order": "none"}, "notes_on_the_results": {"notes": ["Within 1.5 eV of the Fermi level the density of states, per eV and atom and averaged over about 0.1 eV, is highest (1.25) at +1.10 eV. Within 1.5 eV of the Fermi level it is lowest (0.23) at −1.40 eV."]}, "run_times": {"this_property": ["Our DFT code, r²SCAN single point with density of states (6 atoms, 484 k-points, 2,800-point k-mesh for the density of states): 44 s on 4 vCPUs (AMD EPYC)."]}}